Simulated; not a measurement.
{"formula": "Ba3SeF3", "space_group": "R-3", "property": "infrared spectrum", "method": {"name": "r²SCAN+rVV10, from the harmonic vibrations at Γ and the Born charges, with the response to a field in r²SCAN", "program": "dft", "known_error": "In our tests of r²SCAN on 200 measured infrared and Raman lines of 41 crystals, half of the frequencies were within 1.6% and nine in ten within 7%, soft ones worst, but no intensity was compared with a measurement."}, "notes": ["By symmetry, the optical modes are 7Ag + 7Eg, seen in Raman spectra alone; and 6Au + 6Eu, seen in infrared spectra alone.", "Only a few kinds of bond are examined in naming a mode's motion, so it may also stretch others.", "The lines are at their harmonic, transverse frequencies. Stability away from Γ wasn't calculated. Intensities are areas, averaged over directions and for a mole of the formula as it's written. A relative one has the largest as 100, and is null where symmetry forbids the line. Brackets give the direction of the field that is absorbed. Only the main shares of the kinetic energy are given."], "caution": "The crystal's structure or ground state is in some doubt; see the notes after the results.", "values": {"infrared_active_lines": 12, "strongest_line_cm-1": 166, "its_intensity_km_per_mol": 856, "total_intensity_km_per_mol": 1963, "highest_polar_longitudinal_frequency_cm-1": 300, "lines": [{"frequency_cm-1": 61, "symmetry": "Eg", "relative_intensity": null, "raman_active": true, "kinetic_energy": "Ba 96%"}, {"frequency_cm-1": 78, "symmetry": "Eg", "relative_intensity": null, "raman_active": true, "kinetic_energy": "Ba 92%"}, {"frequency_cm-1": 79, "symmetry": "Eu (⊥ c)", "relative_intensity": 1, "raman_active": false, "kinetic_energy": "Ba 92%"}, {"frequency_cm-1": 81, "symmetry": "Ag", "relative_intensity": null, "raman_active": true, "kinetic_energy": "Ba 83%"}, {"frequency_cm-1": 87, "symmetry": "Au (∥ c)", "relative_intensity": 1, "raman_active": false, "kinetic_energy": "Ba 93%"}, {"frequency_cm-1": 96, "symmetry": "Ag", "relative_intensity": null, "raman_active": true, "kinetic_energy": "Ba 92%"}, {"frequency_cm-1": 104, "symmetry": "Eg", "relative_intensity": null, "raman_active": true, "kinetic_energy": "Ba 55%, Se 43%"}, {"frequency_cm-1": 104, "symmetry": "Au (∥ c)", "relative_intensity": 0, "raman_active": false, "kinetic_energy": "Ba 96%"}, {"frequency_cm-1": 109, "symmetry": "Eu (⊥ c)", "relative_intensity": 11, "raman_active": false, "kinetic_energy": "Ba 75%, Se 22%"}, {"frequency_cm-1": 125, "symmetry": "Eu (⊥ c)", "relative_intensity": 18, "raman_active": false, "kinetic_energy": "Se 57%, Ba 38%"}, {"frequency_cm-1": 127, "symmetry": "Ag", "relative_intensity": null, "raman_active": true, "kinetic_energy": "Se 76%, Ba 19%"}, {"frequency_cm-1": 133, "symmetry": "Eg", "relative_intensity": null, "raman_active": true, "kinetic_energy": "Se 46%, Ba 46%"}, {"frequency_cm-1": 137, "symmetry": "Au (∥ c)", "relative_intensity": 15, "raman_active": false, "kinetic_energy": "Se 75%, Ba 22%"}, {"frequency_cm-1": 138, "symmetry": "Ag", "relative_intensity": null, "raman_active": true, "kinetic_energy": "Ba 92%"}, {"frequency_cm-1": 154, "symmetry": "Ag", "relative_intensity": null, "raman_active": true, "kinetic_energy": "F 85%", "motion": "stretches Ba–F"}, {"frequency_cm-1": 158, "symmetry": "Au (∥ c)", "relative_intensity": 0, "raman_active": false, "kinetic_energy": "F 92%", "motion": "stretches Ba–F"}, {"frequency_cm-1": 166, "symmetry": "Eu (⊥ c)", "relative_intensity": 100, "raman_active": false, "kinetic_energy": "F 89%", "motion": "stretches Ba–F"}, {"frequency_cm-1": 181, "symmetry": "Eg", "relative_intensity": null, "raman_active": true, "kinetic_energy": "F 91%", "motion": "stretches Ba–F"}, {"frequency_cm-1": 185, "symmetry": "Eu (⊥ c)", "relative_intensity": 1, "raman_active": false, "kinetic_energy": "F 92%", "motion": "stretches Ba–F"}, {"frequency_cm-1": 191, "symmetry": "Eg", "relative_intensity": null, "raman_active": true, "kinetic_energy": "F 96%", "motion": "stretches Ba–F"}, {"frequency_cm-1": 194, "symmetry": "Au (∥ c)", "relative_intensity": 1, "raman_active": false, "kinetic_energy": "F 100%", "motion": "stretches Ba–F"}, {"frequency_cm-1": 205, "symmetry": "Ag", "relative_intensity": null, "raman_active": true, "kinetic_energy": "F 99%", "motion": "stretches Ba–F"}, {"frequency_cm-1": 228, "symmetry": "Ag", "relative_intensity": null, "raman_active": true, "kinetic_energy": "F 100%", "motion": "stretches Ba–F"}, {"frequency_cm-1": 229, "symmetry": "Au (∥ c)", "relative_intensity": 78, "raman_active": false, "kinetic_energy": "F 89%", "motion": "stretches Ba–F"}, {"frequency_cm-1": 235, "symmetry": "Eu (⊥ c)", "relative_intensity": 2, "raman_active": false, "kinetic_energy": "F 97%", "motion": "stretches Ba–F"}, {"frequency_cm-1": 239, "symmetry": "Eg", "relative_intensity": null, "raman_active": true, "kinetic_energy": "F 96%", "motion": "stretches Ba–F"}]}, "structure": {"cell": {"a": 7.73, "c": 22.329}, "sites": [["Ba", "18f", 0.0003, 0.3293, 0.088], ["Se", "6c", 0, 0, 0.3333], ["F", "18f", 0.0019, 0.6678, 0.4604]], "relaxed_in": "r²SCAN+rVV10", "starting_structure": "a calculated one from the Alexandria database"}, "ground_state": {"method": "r²SCAN+rVV10", "program": "dft", "energy_above_hull_meV_per_atom": 65, "magnetic_order": "none"}, "notes_on_the_results": {"notes": ["The Born charges, as means over directions and each element's atoms, are 2.43 for Ba, −2.18 for Se and −1.70 for F. A line's dipole needn't follow from the mean Born charges, since their principal values run from −2.54 to −1.47 for Se and from −2.15 to −1.29 for F.", "The remaining notes are on the crystal's structure and ground state.", "In r²SCAN+rVV10, a gap as narrow as this crystal's is often half the real one, or less."]}, "run_times": {"this_property": ["r²SCAN+rVV10 finite-difference Γ-point phonons with their ground state (14 atoms, 100 k-points): 2.8 min on 16 vCPUs (Intel Xeon).", "r²SCAN DFPT permittivity and Born charges with their ground state (14 atoms, 100 k-points, further k-points of its own for the field's response): 30 s on 16 vCPUs (AMD EPYC).", "Together these used 53 vCPU-minutes."]}}